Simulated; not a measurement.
{"formula": "CuGaSe2", "space_group": "I-42d", "property": "the elastic constants, and the bulk, shear and Young's moduli", "method": {"name": "small strains, starting from the crystal as relaxed in BEEF-vdW", "program": "VASP 6.6.1", "run_in": "BEEF-vdW", "as_run": ["VASP strained the relaxed crystal, in BEEF-vdW."], "in_general": "The cell is strained slightly along each independent direction, its atoms are relaxed, and the elastic constants are read from the stresses, in the ground state's own method and magnetic order. The moduli are Hill's means for a dense polycrystal at 0 K. They say how a perfect crystal gives at first, and nothing of when it yields or breaks. Our DFT code, VASP or ABINIT gives the forces and stresses, and our own scripts fit the constants to them. Outside our DFT code they also relax the atoms, and they correct VASP's stress for its cutoff."}, "notes": ["VASP strained the relaxed crystal, in BEEF-vdW."], "structure": {"cell": {"a": 5.733, "c": 11.342}, "sites": [["Cu", "4a", 0, 0, 0], ["Ga", "4b", 0, 0, 0.5], ["Se", "8d", 0.2464, 0.25, 0.125]], "relaxed_in": "BEEF-vdW", "starting_structure": "a measured one from the Crystallography Open Database"}, "values": {"bulk_modulus_in_GPa": 54, "shear_modulus_in_GPa": 27, "Young's_modulus_in_GPa": 69}, "notes_on_the_results": {"notes": ["Elastic constants in GPa (atoms relaxed under strains of about 2%, x along a and y in the plane of a and b): C₁₁ = 76.6, C₁₂ = 43.0, C₁₃ = 43.4, C₃₃ = 76.2, C₄₄ = 36.4, C₆₆ = 36.6.", "A polycrystal, by Hill's mean: bulk modulus 54.3 GPa, shear modulus 26.6 GPa, Young's modulus 68.6 GPa, Poisson's ratio 0.29."]}, "run_times": {"this_calculation": ["The learned potential PET-OMat, finite-difference Hessian to precondition DFT's relaxation, 4 runs (8 atoms): 10 to 13 s each on 4 vCPUs (AMD EPYC), summing to 49 s.", "VASP, BEEF-vdW relaxation in a fixed cell for the elastic constants, 4 runs (8 atoms, 12×12×12 k-mesh, 3 steps): 11 to 28 min each on 16 vCPUs, summing to 75 min.", "Together these used 20 vCPU-hours."]}}